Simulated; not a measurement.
{"formula": "Ni2MnGa", "space_group": "I4/mmm", "property": "shifts of the vibrations at Γ with pressure", "method": {"name": "harmonic modes at Γ, from force constants by displacements in r²SCAN, in cells with 2% less and more volume, with the shape and atoms relaxed, in the same magnetic order", "program": "The DFT code, with our own scripts for the modes and their slopes", "known_error": "In our only test on a metal, Sb, the slope was nearly twice the measured one, while in 14 insulators without moments, half of 62 measured slopes, all under 10 cm⁻¹ per GPa, were met within 0.4."}, "notes": ["A Grüneisen parameter is −d ln ν/d ln V, and a slope is that times the frequency over the bulk modulus, both at zero pressure and 0 K.", "In our tests on 20 non-magnetic metals in r²SCAN, 1.5 times the k-points along each axis changed the highest line's Grüneisen parameter by 3% or less in 18, and by 10 and 14% in the other two.", "In our tests, two codes' Grüneisen parameters differed by up to 0.15 for lines above 170 cm⁻¹, and mostly by up to 0.4 for those from 90 to 150, and none under 90 was compared.", "The k-points can move a metal's low modes far: in our tests a denser mesh raised one by half in one metal, and made a large imaginary one real in another.", "The remaining notes are on the crystal's structure and ground state.", "r²SCAN can give a metal moments that are too large, or that the real one lacks, and can choose the wrong order."], "caution": "Some of these results are doubtful; see the notes after them.", "values": {"highest_mode_slope_cm-1_per_GPa": 3.3, "highest_mode_gruneisen_parameter": 2.01, "least_gruneisen_parameter_of_modes_from_50_cm-1": 1.75, "modes": [{"frequency_cm-1": 180, "symmetry": "B1g", "allowed_in": "Raman", "gruneisen_parameter": 1.8, "slope_cm-1_per_GPa": 2.0, "kinetic_energy_and_motion": "Ni 100%"}, {"frequency_cm-1": 188, "symmetry": "A2u", "allowed_in": "infrared", "gruneisen_parameter": 1.94, "slope_cm-1_per_GPa": 2.2, "kinetic_energy_and_motion": "Ga 61%, Mn 36%"}, {"frequency_cm-1": 215, "symmetry": "Eg", "allowed_in": "Raman", "gruneisen_parameter": 2.3, "slope_cm-1_per_GPa": 3.0, "kinetic_energy_and_motion": "Ni 100%"}, {"frequency_cm-1": 216, "symmetry": "Eu", "allowed_in": "infrared", "gruneisen_parameter": 1.92, "slope_cm-1_per_GPa": 2.5, "kinetic_energy_and_motion": "Ga 69%, Ni 28%"}, {"frequency_cm-1": 258, "symmetry": "Eu", "allowed_in": "infrared", "gruneisen_parameter": 1.75, "slope_cm-1_per_GPa": 2.7, "kinetic_energy_and_motion": "Mn 75%, Ni 23%"}, {"frequency_cm-1": 269, "symmetry": "A2u", "allowed_in": "infrared", "gruneisen_parameter": 2.01, "slope_cm-1_per_GPa": 3.3, "kinetic_energy_and_motion": "Ni 48%, Mn 42%"}], "bulk_modulus_GPa": 165, "percent_change_of_axes_for_1_percent_of_volume": {"a": 0.42, "c": 0.17}}, "measured": ["Measured on Ni2MnGa (Fm-3m): bulk modulus 133 GPa.", "Measured on Ni2MnGa (L2_1, Fm-3m): bulk modulus 146 GPa."], "structure": {"cell": {"a": 3.88, "c": 6.371}, "sites": [["Ni", "4d", 0, 0.5, 0.25], ["Mn", "2a", 0, 0, 0], ["Ga", "2b", 0, 0, 0.5]], "relaxed_in": "r²SCAN", "starting_structure": "a calculated one from the Materials Project"}, "ground_state": {"method": "r²SCAN", "program": "dft", "energy_above_hull_meV_per_atom": 0, "magnetic_order": "ferromagnetic"}, "notes_on_the_results": {"notes": ["If it's really a metal, free electrons largely hide the infrared lines.", "A separate calculation of its harmonic spectrum, by frozen waves, found no imaginary mode at its own wavevectors."]}, "run_times": {"this_property": ["r²SCAN relaxation in a fixed cell, 7 runs (4 atoms, 17×17×17 k-mesh, spin-polarised, 1 step): 11 to 14 s each on 16 vCPUs (AMD EPYC), summing to 89 s.", "r²SCAN finite-difference Γ-point phonons with their ground state, 3 runs (4 atoms, 17×17×17 k-mesh, spin-polarised): 3.9 to 4.7 min each on 16 vCPUs (AMD EPYC), summing to 13 min.", "Together these used 3.8 vCPU-hours."]}}